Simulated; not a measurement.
{"formula": "C19H18O2", "space_group": "P2_1", "property": "electric field gradients and quadrupole couplings", "method": {"name": "r²SCAN+rVV10", "program": "dft", "known_error": "In our tests on 74 crystals, 83 quadrupole couplings of various elements lay typically 10% from the measured ones, and within 25% four times in five, though small ones can be far off."}, "notes": ["The gradients are for atoms at rest. Vzz is the tensor's principal value of largest size. A coupling is the size of eQVzz/h, for the isotope's tabulated quadrupole moment Q (Stone, IAEA, INDC(NDS)-0833, 2021). A site's number counts its element's sites in the structure's order.", "Our tests had no ²H. Where water or a CH₃, NH₃ or NH₄ group turns, a measured coupling is an average, and can be far smaller.", "The remaining notes are on the crystal's structure and ground state.", "In a crystal of molecules, the gap in r²SCAN+rVV10 was typically 35 to 45% narrower than by G₀W₀ in our tests."], "caution": "Some of these results are doubtful; see the notes after them.", "values": {"sites": {"C1": {"Vzz_1e21_V_per_m2": 2.98, "asymmetry": 0.13}, "C2": {"Vzz_1e21_V_per_m2": 3.66, "asymmetry": 0.13}, "C3": {"Vzz_1e21_V_per_m2": 2.48, "asymmetry": 0.5}, "C4": {"Vzz_1e21_V_per_m2": 3.54, "asymmetry": 0.11}, "C5": {"Vzz_1e21_V_per_m2": 2.29, "asymmetry": 0.51}, "C6": {"Vzz_1e21_V_per_m2": 4.59, "asymmetry": 0.13}, "C7": {"Vzz_1e21_V_per_m2": 2.85, "asymmetry": 0.67}, "C8": {"Vzz_1e21_V_per_m2": 3.06, "asymmetry": 0.02}, "C9": {"Vzz_1e21_V_per_m2": 3.44, "asymmetry": 0.11}, "C10": {"Vzz_1e21_V_per_m2": 0.9, "asymmetry": 0.94}, "C11": {"Vzz_1e21_V_per_m2": -1.29, "asymmetry": 0.38}, "C12": {"Vzz_1e21_V_per_m2": 3.1, "asymmetry": 0.06}, "C13": {"Vzz_1e21_V_per_m2": 3.13, "asymmetry": 0.1}, "C14": {"Vzz_1e21_V_per_m2": -0.73, "asymmetry": 0.97}, "C15": {"Vzz_1e21_V_per_m2": 5.29, "asymmetry": 0.12}, "C16": {"Vzz_1e21_V_per_m2": 2.59, "asymmetry": 0.53}, "C17": {"Vzz_1e21_V_per_m2": 2.76, "asymmetry": 0.21}, "C18": {"Vzz_1e21_V_per_m2": 3.12, "asymmetry": 0.1}, "C19": {"Vzz_1e21_V_per_m2": 2.78, "asymmetry": 0.12}, "H1": {"Vzz_1e21_V_per_m2": 2.96, "asymmetry": 0.06, "isotope": "2H", "quadrupole_coupling_size_MHz": 0.204, "highest_NQR_line_MHz": 0.156}, "H2": {"Vzz_1e21_V_per_m2": 2.83, "asymmetry": 0.04, "isotope": "2H", "quadrupole_coupling_size_MHz": 0.196, "highest_NQR_line_MHz": 0.148}, "H3": {"Vzz_1e21_V_per_m2": 2.99, "asymmetry": 0.06, "isotope": "2H", "quadrupole_coupling_size_MHz": 0.207, "highest_NQR_line_MHz": 0.158}, "H4": {"Vzz_1e21_V_per_m2": 2.89, "asymmetry": 0.05, "isotope": "2H", "quadrupole_coupling_size_MHz": 0.2, "highest_NQR_line_MHz": 0.152}, "H5": {"Vzz_1e21_V_per_m2": 2.88, "asymmetry": 0.06, "isotope": "2H", "quadrupole_coupling_size_MHz": 0.199, "highest_NQR_line_MHz": 0.152}, "H6": {"Vzz_1e21_V_per_m2": 2.7, "asymmetry": 0.01, "isotope": "2H", "quadrupole_coupling_size_MHz": 0.186, "highest_NQR_line_MHz": 0.14}, "H7": {"Vzz_1e21_V_per_m2": 2.89, "asymmetry": 0.06, "isotope": "2H", "quadrupole_coupling_size_MHz": 0.2, "highest_NQR_line_MHz": 0.153}, "H8": {"Vzz_1e21_V_per_m2": 2.76, "asymmetry": 0.03, "isotope": "2H", "quadrupole_coupling_size_MHz": 0.191, "highest_NQR_line_MHz": 0.145}, "H9": {"Vzz_1e21_V_per_m2": 2.86, "asymmetry": 0.05, "isotope": "2H", "quadrupole_coupling_size_MHz": 0.198, "highest_NQR_line_MHz": 0.151}, "H10": {"Vzz_1e21_V_per_m2": 2.83, "asymmetry": 0.06, "isotope": "2H", "quadrupole_coupling_size_MHz": 0.195, "highest_NQR_line_MHz": 0.149}, "H11": {"Vzz_1e21_V_per_m2": 2.84, "asymmetry": 0.07, "isotope": "2H", "quadrupole_coupling_size_MHz": 0.197, "highest_NQR_line_MHz": 0.151}, "H12": {"Vzz_1e21_V_per_m2": 2.87, "asymmetry": 0.08, "isotope": "2H", "quadrupole_coupling_size_MHz": 0.198, "highest_NQR_line_MHz": 0.153}, "H13": {"Vzz_1e21_V_per_m2": 2.86, "asymmetry": 0.07, "isotope": "2H", "quadrupole_coupling_size_MHz": 0.198, "highest_NQR_line_MHz": 0.151}, "H14": {"Vzz_1e21_V_per_m2": 2.58, "asymmetry": 0.04, "isotope": "2H", "quadrupole_coupling_size_MHz": 0.178, "highest_NQR_line_MHz": 0.136}, "H15": {"Vzz_1e21_V_per_m2": 2.69, "asymmetry": 0.04, "isotope": "2H", "quadrupole_coupling_size_MHz": 0.186, "highest_NQR_line_MHz": 0.141}, "H16": {"Vzz_1e21_V_per_m2": 2.72, "asymmetry": 0.02, "isotope": "2H", "quadrupole_coupling_size_MHz": 0.188, "highest_NQR_line_MHz": 0.142}, "H17": {"Vzz_1e21_V_per_m2": 2.88, "asymmetry": 0.05, "isotope": "2H", "quadrupole_coupling_size_MHz": 0.199, "highest_NQR_line_MHz": 0.152}, "H18": {"Vzz_1e21_V_per_m2": 2.81, "asymmetry": 0.07, "isotope": "2H", "quadrupole_coupling_size_MHz": 0.194, "highest_NQR_line_MHz": 0.149}, "O1": {"Vzz_1e21_V_per_m2": -17.4, "asymmetry": 0.3, "Vzz_axis": "at 90° to its shortest bond (to C)", "isotope": "17O", "quadrupole_coupling_size_MHz": 10.8, "highest_NQR_line_MHz": 3.18}, "O2": {"Vzz_1e21_V_per_m2": -17.7, "asymmetry": 0.3, "Vzz_axis": "at 90° to its shortest bond (to C)", "isotope": "17O", "quadrupole_coupling_size_MHz": 10.9, "highest_NQR_line_MHz": 3.23}}}, "structure": {"cell": {"a": 9.501, "b": 7.657, "c": 10.7, "beta": 111.79}, "sites": [["C", "2a", 0.0134, -0.0204, 0.3781], ["C", "2a", 0.0027, 0.5046, 0.4997], ["C", "2a", 0.0783, 0.1766, 0.0755], ["C", "2a", 0.1028, 0.4011, 0.7284], ["C", "2a", 0.1358, 0.4522, 0.4827], ["C", "2a", 0.1455, 0.4794, 0.349], ["C", "2a", 0.2157, 0.2209, 0.16], ["C", "2a", 0.236, 0.3505, 0.713], ["C", "2a", 0.2529, 0.3763, 0.5909], ["C", "2a", 0.2764, 0.4039, 0.188], ["C", "2a", 0.2986, 0.4502, 0.3347], ["C", "2a", 0.3137, 0.9309, 0.8961], ["C", "2a", 0.3124, 0.8465, 0.7805], ["C", "2a", 0.3402, 0.7754, 0.2937], ["C", "2a", 0.3894, 0.6174, 0.3821], ["C", "2a", 0.4224, 0.4166, 0.162], ["C", "2a", 0.4223, 0.5, 0.0463], ["C", "2a", 0.4467, 0.0074, 0.9827], ["C", "2a", 0.4433, 0.8396, 0.7513], ["H", "2a", -0.0043, 0.2733, 0.0192], ["H", "2a", 0.0863, 0.0649, 0.5842], ["H", "2a", 0.0432, 0.0412, 0.0594], ["H", "2a", 0.0897, 0.3772, 0.8233], ["H", "2a", 0.1163, 0.0218, 0.3655], ["H", "2a", 0.1932, 0.4938, 0.1209], ["H", "2a", 0.2103, 0.9401, 0.9163], ["H", "2a", 0.217, 0.7784, 0.2427], ["H", "2a", 0.209, 0.786, 0.7126], ["H", "2a", 0.2949, 0.12, 0.2156], ["H", "2a", 0.3256, 0.2885, 0.7958], ["H", "2a", 0.3558, 0.3335, 0.5794], ["H", "2a", 0.3191, 0.5606, 0.9781], ["H", "2a", 0.3618, 0.3469, 0.4021], ["H", "2a", 0.382, 0.8926, 0.3538], ["H", "2a", 0.3885, 0.7684, 0.2154], ["H", "2a", 0.4493, 0.0752, 0.0725], ["H", "2a", 0.441, 0.7729, 0.6611], ["O", "2a", 0.0374, 0.5314, 0.2531], ["O", "2a", 0.4965, 0.621, 0.4891]], "relaxed_in": "r²SCAN+rVV10", "starting_structure": "a measured one from the Crystallography Open Database"}, "ground_state": {"method": "r²SCAN+rVV10", "program": "dft", "energy_above_hull_meV_per_atom": 187, "magnetic_order": "none"}, "notes_on_the_results": {"notes": ["By Löwdin's projections, O1's p orbital along the axis of Vzz holds 1.84 electrons, and the two across it 1.44 each on average; O2's p orbital along the axis of Vzz holds 1.84 electrons, and the two across it 1.44 each on average. These counts move charge from anions to cations, so they compare only between sites with like neighbours, and to about 0.03 electron. In our tests such counts followed large changes of a gradient, but not always those of about 10%.", "Where the asymmetry is near 1, Vzz's sign and axis say little.", "The remaining notes are on the crystal's structure and ground state.", "Its volume ends 7% smaller than in the measured structure from which it began. The calculation leaves out thermal and zero-point expansion."]}, "run_times": {"this_property": ["r²SCAN+rVV10 single point with electric field gradients (78 atoms, 60 k-points): 45 s on 16 vCPUs (Intel Xeon).", "r²SCAN+rVV10 single point (78 atoms, 60 k-points): 75 s on 16 vCPUs (Intel Xeon).", "Together these used 32 vCPU-minutes."]}}